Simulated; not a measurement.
{"formula": "V2Fe3Rh3", "space_group": "Pmmm", "property": "orbital make-up of the electronic states", "method": {"name": "r²SCAN, with Löwdin's projections of the states", "program": "our DFT code", "known_error": "In our tests on 61 crystals, our DFT code and VASP agreed within 0.05 eV on a centre and 1 point on a share nine times in ten, but another choice of orbitals often changes a share by 10 to 60% of itself, and typically moves a centre by 0.1 eV, or by 0.3 for an early metal's d and 0.7 for a metal's p."}, "notes": ["Our DFT code projects the states on free atoms' orbitals, made orthogonal by Löwdin's method, and our own script averages over energy, so counts and shares are approximate.", "A shell's centre is the mean energy of the middle 80% of its filled states, over all its element's atoms, and its marks are the means around their 10% and 90% points. Its count includes its share of the bonds, so a formally empty shell has one too.", "Energies are from the Fermi level, and states are counted down to −12 eV, or −17 for V 3d. A shell may have gaps between its marks, so its centre is a mean and needn't be a level. Weight in a distant band can pull a mark far out, and the centre too.", "Densities of states are of both spins, and are converged to about 5%, except beside narrow peaks and in dips. Those at the Fermi level are averaged over about 0.1 eV, so beside a steep edge they take in its tail.", "The rest of the states lies in shells that aren't named, such as most elements' outer s, or in no orbital, as between the atoms. Most metals' empty p shells aren't projected on, so their neighbours' counts and shares take in part of that weight.", "The remaining notes are on the crystal's structure and ground state.", "r²SCAN puts the magnetic metals Cr, Fe and Co too low in energy beside many of their compounds, so one that has been made can seem unstable, most of all where that element is among its competing phases.", "r²SCAN can give a metal moments that are too large, or that the real one lacks, and can choose the wrong order."], "values": {"filled_shells": {"V 3d": {"electrons_per_atom": 3.8, "centre_eV": -2.22, "lower_mark_eV": -4.7, "upper_mark_eV": -0.4}, "Fe 3d": {"electrons_per_atom": 6.6, "centre_eV": -2.96, "lower_mark_eV": -4.8, "upper_mark_eV": -0.7}, "Rh 4d": {"electrons_per_atom": 8.4, "centre_eV": -3.04, "lower_mark_eV": -5.0, "upper_mark_eV": -0.9}}, "states_at_the_fermi_level_per_eV_per_atom": 0.75, "mean_states_per_eV_per_atom_in_ranges_from_the_fermi_level": {"−1.5 to 0 eV": 1.07, "−0.3 to 0 eV": 0.94, "0 to 0.3 eV": 0.62, "0 to 1.5 eV": 0.89}, "shares_at_the_fermi_level_percent": {"Fe 3d": 36, "V 3d": 31, "Rh 4d": 22, "the rest": 10}, "states_at_the_fermi_level_per_eV_per_atom_of_its_element": {"V 3d": 0.93, "Fe 3d": 0.72, "Rh 4d": 0.45}}, "structure": {"cell": {"a": 3.616, "b": 3.785, "c": 7.654}, "sites": [["V", "2q", 0, 0, 0.2517], ["Fe", "1b", 0.5, 0, 0], ["Fe", "1e", 0, 0.5, 0], ["Fe", "1g", 0, 0.5, 0.5], ["Rh", "1d", 0.5, 0, 0.5], ["Rh", "2t", 0.5, 0.5, 0.2436]], "relaxed_in": "r²SCAN", "starting_structure": "a calculated one from the Alexandria database"}, "ground_state": {"method": "r²SCAN", "program": "our DFT code", "energy_above_hull_meV_per_atom": 42, "magnetic_order": "ferrimagnetic"}, "notes_on_the_results": {"notes": ["Within 1.5 eV of the Fermi level the density of states, per eV and atom and averaged over about 0.1 eV, is highest (1.70) at +1.45 eV. Within 1.5 eV of the Fermi level it is lowest (0.58) at +0.25 eV."]}, "run_times": {"this_property": ["Our DFT code, r²SCAN single point with density of states (8 atoms, 450 k-points, 2,754-point k-mesh for the density of states, spin-polarised): 61 s on 16 vCPUs (AMD EPYC)."]}}